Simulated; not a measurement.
{"step": "Al(C2H5)3* → Al(C2H5)2* + C2H5*", "covered_by": "C2H5*, 9 in the cell, or 6.6 a nm²", "face": "γ-TiAl(110)", "about": "Part of a network of reactions for the thermal atomic layer deposition of TiAl on itself. The slab was cut from the crystal at rev-vdW-DF2's lattice (a = 2.808, c = 4.064 Å), and is 8.4 Å thick, with its lowest 57% of atoms held and Al outermost. Its indices are those of the usual four-atom cell, whose a is √2 times that one. In rev-vdW-DF2 it had the lowest surface energy, by only 1 to 3%, of 8 endings of 5 low-index faces that aren't polar, each in its smallest cell, at chemical potentials midway between those of the film's equilibria with its two neighbouring solids. In rev-vdW-DF2's tests of this slab with Cl, CO and an adatom, a finer k-mesh than the energies' moved an energy of adsorption by up to 0.02 eV (1.3%), a wider cell (where the site was the same) by 0.02 eV (1.4%), and more held layers by 0.09 eV (6.0%), where the percentages are of those energies' mean size. The film is taken to be this form of the crystal, though it may grow in another, or be amorphous. The clean slab has no moment in rev-vdW-DF2, but r²SCAN+rVV10 has a magnetic state that is 5 meV an atom lower, which isn't used.", "method": "Plane-wave PAW DFT in our DFT code. rev-vdW-DF2 made the structures and vibrations, from starts that learned potentials proposed, and r²SCAN+rVV10, optB88-vdW and RPBE are single points on those structures. optB88-vdW is close kin to rev-vdW-DF2, so their agreement shows little. RPBE has no dispersion, so it binds large fragments too weakly, to the slab and to each other. A star marks what is adsorbed. Energies are electronic, with no zero-point energy unless they say so. PET-MAD ran with D3 dispersion. The slab is Al48Ti36, with its lowest 48 atoms held, in a cell of 1.37 nm² by 27.5 Å, with a dipole correction. Its k-mesh is 2×2 shifted for structures and 3×3 for energies, which are extrapolated from a Gaussian smearing of 0.2 eV. Each energy had a search for lower electronic states. rev-vdW-DF2's also tested for a magnet, and the other methods have spin only where it found one. In a bond or a structure the slab's atoms are marked (s) and the layer's (l), and z is from the slab's highest atom under the layer alone. Atoms count as bonded within 1.22 times the sum of their covalent radii plus 0.1 Å, and hollows of different stacking aren't told apart. Wavenumbers are with the slab held still, so by the reduced mass the stretch of a bond to one of its atoms is too low, by up to about half where that atom is much the lighter. The layer is held still too, so the stretch of a heavy atom's bond to one of its light atoms can be several times too low. The layer's copies are spectators, and whatever the equation names is added to them. Every structure has that same count, which stay whole on the slab but are arranged anew, and its energy is taken against the layer alone, as its own search arranged it, which needn't be the lowest way. What is added can squeeze the spectators into the rest of a small cell, which can cost more than on a wide face at this coverage. Only a metal atom that is added, bare or in a complex, may bond to spectators, and not if one of its ligands is their like. Any other bond to one counts as another species, and so as another step. Whether such a layer would form, or last at a process's temperature, isn't tested here. Each reactant and product is at its lowest found, in a cell of its own with the whole layer. But Al(C2H5)3* was sought by landing the free molecule, so a lower form may lie behind a barrier. A path may pass through such a form, and the values still count from the given one.", "the_layer_alone_in_rev-vdW-DF2": {"copies_by_their_bonds": {"C to 1 Al": 7, "C to 1 Al and 2 Ti; H to 1 Ti (×2)": 2}, "it_rebuilds_the_face": "It moves atoms of the slab by up to about 1.4 Å."}, "search": "The learned potential PET-MAD began 18 scans and 40 guesses with the bonds half made, tried tops in 112 further arrangements of the spectators, and refined the lowest. DFT tried 1 of its lowest paths, and a lower one may exist. Moves between sites, of the spectators too, are taken to be faster than the step.", "known_errors": ["Against 15 barriers of small molecules on Ru, Rh, Ir and NiAl, derived from measurements (three are those of functionals that match molecular beams, one of them RPBE), the mean absolute error was 0.41 eV (46% of the mean size) in rev-vdW-DF2, 0.50 (55%) in r²SCAN+rVV10, 0.35 (39%) in optB88-vdW and 0.16 (18%) in RPBE. On average rev-vdW-DF2 put the 7 from the gas 0.56 eV (77%) too low, the 5 splittings on the surface 0.29 eV (31%) too low and the 3 recombinations 0.28 eV (22%) too high. In rev-vdW-DF2, 29 differences between them of over 0.2 eV (0.87 on average) were 58% off, and 86% had the right sign. So rev-vdW-DF2 missed our pass mark (0.2 eV and 25%, with differences under 50% off and 85% right in sign). RPBE met it. Trends between faces are barely tested. No measured case had a halogen, a precursor or a large ligand, or was on Mo or a silicide.", "In all 26 whole reactions that were checked against tabulated enthalpies (of metal halides, carbonyls and RuO₄), all four methods put the way from the gaseous precursor to the film too far uphill, by a mean 1.6 to 1.9 eV a molecule (47% to 57% of the mean size). Their spread doesn't show this error, and how it's shared among the steps is unknown.", "That check is of clean faces. Among spectators only two values were checked, water's binding among O on Ru and CO's barrier to burning among O on Rh (with 0.44 of a layer, against the measured 0.5), and the mean absolute error was 0.18 eV (20% of the mean size) in rev-vdW-DF2, 0.33 (37%) in r²SCAN+rVV10, 0.18 (21%) in optB88-vdW and 0.27 (30%) in RPBE. These are too few for a pass.", "A lower arrangement may exist. A fragment that is no step's reactant has seldom had such a start.", "Of 161 random states and tops on covered faces, a search twice as long from another seed found one lower by over 0.1 eV for 29 (18%), by 1.12 eV at most, and only a higher one for 25. It found one for 1 of the 2 that had none.", "In 14 random cases with no spin in the narrower cells, VASP's r²SCAN+rVV10 gave the saddles' heights over their two ends within 0.008 eV of this program's on average (1.0% of their mean size), and 0.04 eV at worst."], "outcome": "The top is a saddle that was converged on DFT's forces, with a negative curvature along its mode. DFT relaxations from its two sides gave the structures before and after it. Those could stop at 0.05 eV/Å, so either may be a shelf and no true minimum.", "top_above_the_reactants_eV": {"covered": {"rev-vdW-DF2": 3.08, "r²SCAN+rVV10": 2.86, "optB88-vdW": 3.4, "RPBE": 5.18, "range": "2.32 eV, 64% of their mean size (0.54 eV without RPBE)"}, "clean": {"rev-vdW-DF2": 0.02, "r²SCAN+rVV10": 0.03, "optB88-vdW": 0.03, "RPBE": 0.01}}, "top_above_the_free_molecule_eV": {"covered": {"rev-vdW-DF2": 2.42, "r²SCAN+rVV10": 2.18, "optB88-vdW": 2.5, "RPBE": 5.55, "range": "3.37 eV, 107% of their mean size (0.32 eV without RPBE)", "signs": "agree"}, "clean": {"rev-vdW-DF2": -1.12, "r²SCAN+rVV10": -1.31, "optB88-vdW": -1.11, "RPBE": 0.13}}, "rise_of_the_top_from_the_clean_face_eV": {"rev-vdW-DF2": 3.54, "r²SCAN+rVV10": 3.49, "optB88-vdW": 3.61, "RPBE": 5.42, "range": "1.93 eV, 48% of their mean size (0.12 eV without RPBE)", "signs": "agree"}, "rates": {"about": "By transition-state theory, at kT/h over the highest in free energy of the top and the two sides, with no tunnelling, diffusion or count of equivalent paths. Where two fragments meet, a constant is per site, and is to be multiplied by both coverages. The adsorbate's atoms vibrate harmonically on a rigid slab, with imaginary modes and those under 50 cm⁻¹ raised to that, which understates the entropy of what is loosely bound. They leave out the layer's own vibrations and the entropy of its arrangements. The products apart have no energy here, so no rise to them is counted.", "°C": [200, 300, 400], "forward": {"rev-vdW-DF2_zero_point_change_to_the_top_eV": 0.07, "rev-vdW-DF2_prefactor_over_the_top_at_300_°C_per_s": "2.4e+09", "log10_rate_constant_per_s": {"rev-vdW-DF2": [-24.0, -18.3, -14.2], "r²SCAN+rVV10": [-21.7, -16.4, -12.6], "optB88-vdW": [-27.4, -21.1, -16.6], "RPBE": [-46.4, -36.7, -29.9], "range": [24.7, 20.3, 17.3], "range_without_RPBE": [5.7, 4.7, 4.0]}}, "from_the_gas": {"about": "Of an ideal gas that is trapped at every collision, and then either leaves or takes this step, on 15 sites a nm². It assumes a free way to where the path begins, which may be a ready hole in the layer, so the real chance may be orders of magnitude lower.", "collisions_per_site_and_s_at_10_Pa": [7600.0, 6900.0, 6300.0], "log10_chance_per_collision_if_the_way_in_is_free": {"rev-vdW-DF2": [-35.7, -31.0, -27.6], "r²SCAN+rVV10": [-33.1, -28.9, -25.8], "optB88-vdW": [-36.6, -31.7, -28.3], "RPBE": [-69.1, -58.5, -51.1], "range": [36.0, 29.6, 25.3], "range_without_RPBE": [3.5, 2.8, 2.5]}}}, "in_rev-vdW-DF2": {"apart": {"Al(C2H5)3*": "it lies clear of the slab"}, "along_the_path": {"before": {"eV_against_the_top_on_the_structures_mesh": -1.8, "parting_Al1–C16_Å": 1.99, "bonded": "it lies clear of the slab"}, "top": {"eV_against_the_top_on_the_structures_mesh": 0.0, "parting_Al1–C16_Å": 2.56, "bonded": "Al to 3 Al and 1 Ti; C to 1 Al (×2)"}, "after": {"eV_against_the_top_on_the_structures_mesh": -0.05, "parting_Al1–C16_Å": 3.33, "bonded": "Al to 2 Al and 1 Ti; C to 1 Al"}}, "at_the_top": {"bonds_to_the_slab_Å": {"Al1–Al(s)": [2.72, 2.88, 3.09], "Al1–Ti(s)": [2.99], "C9–Al(s)": [2.5], "C16–Al(s)": [2.15]}, "own_bonds_Å": {"Al1–C2": 2.03, "C2–C5": 1.54, "Al1–C9": 2.12, "C9–C12": 1.54, "C16–C19": 1.54}, "bader_charge_e": -0.77, "bader_charges_e": {"Al1": 1.51, "C2": -0.61, "C5": 0.04, "C9": -0.69, "C12": 0.04, "C16": -0.68, "C19": 0.03}, "work_function_eV": {"the_layer_alone": 4.17, "with_it": 3.99}, "wavenumbers_cm-1": "35 96 109 125 133 151 166 170 189 198 220 249 260 265 296 311 328 364 374 451 489 509 561 650 891 906 912 943 946 957 962 981 986 1163 1164 1181 1210 1219 1279 1353 1354 1358 1366 1377 1412 1431 1439 1445 1449 1455 1461 2776 2817 2900 2921 2925 2936 2940 2951 2980 3003 3010 3017 3046 3046 3048", "to_the_nearest_spectators_Å": ["H3–H(l) 1.81", "H17–H(l) 1.87", "H3–H(l) 1.97"], "structure_Å": "Al1 0.00 0.00 0.99; C2 -0.12 1.31 2.53; H3 0.15 2.31 2.18; H4 -1.22 1.36 2.67; C5 0.51 1.11 3.92; H6 1.57 1.39 3.93; H7 0.01 1.73 4.68; H8 0.46 0.07 4.28; C9 -1.55 -1.28 1.64; H10 -2.49 -1.42 1.06; H11 -1.11 -2.29 1.63; C12 -2.05 -1.01 3.08; H13 -2.71 -1.81 3.43; H14 -2.60 -0.06 3.17; H15 -1.21 -0.95 3.79; C16 1.92 -1.54 1.71; H17 2.07 -2.60 1.44; H18 0.85 -1.61 2.02; C19 2.72 -1.30 3.00; H20 2.91 -0.24 3.21; H21 2.19 -1.72 3.87; H22 3.69 -1.80 2.95; Ti(s) 0.44 0.38 -1.95; Al(s) -1.77 -0.98 -0.83; Al(s) 2.33 -1.06 -0.35; Al(s) -1.69 1.70 -0.96; H(l) 1.40 3.38 1.42; H(l) 1.22 -4.15 2.06; H(l) -1.35 3.36 1.46"}}, "notes": ["Al(C2H5)3* is bound differently on the clean face (Al to 2 Al and 1 Ti; C to 1 Al (×2)), so the two faces' values are of unlike states.", "In RPBE the reactant lies above the free molecule at this structure, so barriers and rates from that state mean little there."], "doubts": ["Some of these results are doubtful; see the notes after them."], "notes_on_the_results": {"doubts": ["Al(C2H5)3*, with the layer, moves an atom of the slab by about 1.35 Å, so it doesn't simply lie on the face as that was cut.", "In rev-vdW-DF2 1 of 5 starts of Al(C2H5)3* didn't stay as they were. The lowest of those moved an atom of the surface by 2.8 Å, 1.13 eV above the given state.", "In rev-vdW-DF2 2 of 5 starts of Al(C2H5)3* on the clean face didn't stay as they were. The lowest of those became Al(C2H5)* + 2 C2H5*, 0.29 eV below the given state, which may be short-lived.", "On PET-MAD 59 of 112 starts of Al(C2H5)3* on the clean face broke up, so it may split as it lands. Its state is only the lowest that stayed whole.", "On a rigid slab the saddle has no imaginary mode, so its lowest one is left out of the rates.", "The top, with the layer, moves an atom of the slab by about 1.77 Å, so it doesn't simply lie on the face as that was cut."]}, "run_times": ["a search for a fragment's layers with the learned potential PET-MAD (182 atoms): 8,131 s on 16 vCPUs (AMD EPYC).", "anneals by molecular dynamics, and relaxations with a learned potential, and not DFT (147 atoms): 135 s on one shared H100.", "relaxations with a learned potential, and not DFT (147 atoms): 2 s on one shared H100.", "rev-vdW-DF2 relaxation of a slab in our DFT code, 5 runs (147 atoms): 245 to 333 s each on 16 vCPUs (AMD EPYC).", "rev-vdW-DF2 single point on a slab in our DFT code, with a search for lower electronic states, 3 runs (147 to 169 atoms): 41 to 594 s each on 16 vCPUs (AMD EPYC, Intel Xeon).", "a search for a fragment's poses with the learned potential PET-MAD (106 atoms): 2,260 s on 16 vCPUs (AMD EPYC).", "a search for a step's saddles with the learned potential PET-MAD, 2 runs (106 to 169 atoms): 2,173 to 2,707 s each on 16 vCPUs (AMD EPYC).", "a search for a fragment's poses among spectators with the learned potential PET-MAD (169 atoms): 6,322 s on 16 vCPUs (Intel Xeon).", "rev-vdW-DF2 search for a saddle and its ends in our DFT code, with the learned potential PET-MAD choosing the steps (169 atoms): 1,889 s on 16 vCPUs (Intel Xeon).", "r²SCAN+rVV10 single point on a slab in our DFT code, with a search for lower electronic states, 2 runs (147 to 169 atoms): 240 to 287 s each on 16 vCPUs (AMD EPYC, Intel Xeon).", "optB88-vdW single point on a slab in our DFT code, with a search for lower electronic states, 2 runs (147 to 169 atoms): 72 to 103 s each on 16 vCPUs (AMD EPYC, Intel Xeon).", "RPBE single point on a slab in our DFT code, with a search for lower electronic states, 2 runs (147 to 169 atoms): 66 to 72 s each on 16 vCPUs (AMD EPYC, Intel Xeon).", "rev-vdW-DF2 force constants of an adsorbate by finite differences in our DFT code, 4 runs (169 atoms): 499 to 609 s each on 16 vCPUs (AMD EPYC)."]}